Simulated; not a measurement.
{"property": "core-level binding energies and their shifts (XPS)", "surface": "bare monoclinic HfO₂(001)", "species": "SiCl4 (silicon tetrachloride), after a reaction on the surface. It is split into Cl3Si (bonded to the surface's Hf and O) and Cl (bonded to the surface's Hf). Within the adsorbate 1 Si–Cl bond opened. Within the slab 2 Hf–O bonds opened and 2 Hf–O bonds formed.", "structure_from": "r²SCAN+rVV10 in our DFT code relaxed it, after a search with a learned potential. That search was for the whole adsorbate and met this product on the way, so other products may lie lower, and the barrier to it wasn't calculated.", "series": ["Core levels of the products of the adsorption of the methylchlorosilanes on bare monoclinic HfO₂(001), changing the number of Cl", "Core levels of the products of the adsorption of the compounds SiX4 on bare monoclinic HfO₂(001), changing the ligands", "Core levels of the products of the adsorption of the compounds MCl4 on bare monoclinic HfO₂(001), changing the central atom M", "Core levels of the products of the adsorption of SiCl4 on bare HfO₂, changing its form and face", "Core levels of the products of the adsorption of SiCl4 on monoclinic HfO₂(001), changing how the surface is ended"], "slab": "The slab was cut from the bulk crystal, with 4 trilayers, of which the lowest is held. Its back is bare and relaxed. Here its cell has 64 O, 32 Hf, Si and 4 Cl in all, on 1.06 nm², which makes 0.95 of the added species per nm². The clean face is metastable, as a rearranged form of a slab of 96 atoms lies about 0.4 eV lower in r²SCAN+rVV10.", "definition": "A binding energy is the energy that takes one electron out of that atom's core shell, with the other electrons relaxed and the nuclei held, as in the main line of an X-ray photoelectron spectrum (XPS). It counts from the clean face's vacuum level, with the substrate's own lines held where they are on the clean face, as spectra are aligned in practice. A measured spectrum counts from the sample's Fermi level, and so lies several eV lower, so it's the distances between the lines here, the substrate's included, that compare with one. A shift is this line less the other, so that a positive one is a higher binding energy. Its initial-state part is the change in the depth of the shell's Kohn–Sham level without a hole, and its final-state part is the rest, which is negative where the hole is better screened. Satellites, multiplets and vibrations are left out.", "method": "Plane-wave PAW DFT in VASP 6.6.1, in r²SCAN, HSE06 and PBEsol, all on that one structure, with a cutoff of 450 eV, real-space projectors, Gaussian smearing of 0.05 eV, the Γ point, and the Coulomb kernel cut off across the vacuum. The PAW files are O, Hf_sv_GW, Si_GW and Cl_GW. Each energy is the difference of two self-consistent total energies, with and without the hole (ΔSCF). The hole is spherical and has no spin, and the rest of the core is frozen. The runs have no spin. The electron leaves the slab. Our own classical correction turns the thin slab, with a hole in every cell, into a thick solid with one hole. It treats the hole as a charge in a layered dielectric (after Komsa and Pasquarello, Phys. Rev. Lett. 110, 095505, 2013), whose permittivity is the slab's own answer to a field in r²SCAN. With a hole the bands' fillings are held, with few or no empty bands, so VASP's warnings of too few bands and of their order are expected. The energy is minimised until a step gains under 3 meV, or for at most 16 steps (twice, if those still gain over 30), in PBEsol from the ground state's orbitals, and then in each other functional from the last one's. That aims at the state which grows out of the ground state, though where the hole pulls an empty level down, electrons can drift into it. Charges are Bader's, from critic2, and count the hole's own. They're only a rough guide to a shift, since a hole makes its atom's basin swell, and the border between two atoms of one element moves easily. So a species' gain of Bader electrons overstates what the hole draws from the slab, most of all where its atom is bonded to the surface. A bond here is a distance within about 0.4 Å of the sum of two covalent radii.", "scale": "The calculation gives only differences, so each functional is made to match one measured line of each element, which no shift depends on: Si 2p3/2 at 107.1 eV in SiH4 gas (our estimate from the 107.3 eV that Ozaki et al., 2016 give for Si 2p, which we take for the doublet's centre); Cl 2p3/2 at 207.39 eV in HCl gas (as given by Beach, 1985); Hf 4f7/2 at 14.2 eV from the Fermi level in hafnium (as given by the X-Ray Data Booklet), with HSE06 made to match r²SCAN on HfCl4 gas instead; O 1s at 539.9 eV in H2O gas (as given by Ozaki et al., 2016). ", "known_errors": "Our lab check was on OH, water and small molecules on oxides, half of them on TiO₂. r²SCAN missed 14 measured shifts between two lines of one element in one sample by 0.30 eV on average, or 11% of their mean size (HSE06 by 0.31 eV and PBEsol by 0.29 eV), and by 1.1 at most, and had the right sign in 14 of the 14 of 0.2 eV or more. It missed 4 distances between lines of unlike elements by 0.34 eV on average, or 0.16% (HSE06 by 0.26 eV and PBEsol by 0.53 eV), and by 0.5 at most. That met our own marks. It had no case like this one, with such a species on this sort of substrate, so these values' errors may be larger. A transition metal's own line in a compound is less sure: r²SCAN missed 6 measured shifts of Ti, Cr, Fe and Co between gases by 0.45 eV on average, or 18% (HSE06 by 0.30 eV). The scale of Hf is set in a metallic crystal, and carries over to other materials less well. On such scales r²SCAN's binding energies of gases were off from measurements by -0.1 to +0.1 eV for Sn, -1.2 to -0.3 eV for Ti, -1.1 to -0.3 eV for Cr, +0.3 to +0.4 eV for Fe and +0.2 to +0.9 eV for Co (at most 0.3%), and no other element was tested. A distance between such a line and another element's has that error too, and shifts between like compounds should be surer. On the molecules by which we chose the PAW files, r²SCAN's shifts differed on average from those of all-electron PySCF, whose whole core relaxes, by 0.18 eV for Si (7%; 6 molecules; 0.11 eV in the final-state part alone), 0.09 eV for Cl (3%; 7 molecules; 0.03 eV in the final-state part alone), 0.04 eV for Hf (2%; 3 molecules; 0.25 eV in the final-state part alone) and 0.03 eV for O (2%; 8 molecules; 0.05 eV in the final-state part alone). In tests on a few insulators and semiconductors, a line moved by 0.03 eV on average and 0.16 at most with the holes twice as far apart, at the same coverage (21 holes, in PBEsol); by 0.03 eV on average and 0.10 at most with a thicker slab (9 holes, in PBEsol); by 0.01 eV on average and 0.08 at most with a finer k-mesh (15 holes, in PBEsol); by 0.03 eV on average and 0.13 at most with a cutoff of 600 eV and exact projectors (9 holes, in r²SCAN). Between our thin slabs of one compound, the distance of the substrate's own lines from each other varies by up to about 0.4 eV (0.7 in SrTiO₃). No shift of a surface species from a free molecule was checked against measurements, and such a one also has the error of the face's vacuum level. The lines are for this coverage, and include the field of the species in the other cells. In three PBEsol tests outside metals, a quarter of the coverage moved a line by 0.14 to 0.37 eV, or 14 to 27% of the species' change to the vacuum level. A line also depends on its structure: bonds 0.02 Å shorter moved one molecule's Hf 4f by 0.22 eV.", "substrate": {"about": "Its own lines are of a hole on one atom near the clean slab's middle, which is only 5 Å under its outermost atoms, moved by their initial-state shifts to the mean of that element's atoms there.", "binding_energy_eV": {"Hf 4f7/2": {"r²SCAN": 22.11, "HSE06": 22.1, "PBEsol": 21.76}, "O 1s": {"r²SCAN": 536.05, "HSE06": 536.04, "PBEsol": 536.18}}, "standard_deviation_of_those_atoms'_levels_in_r²SCAN_eV": {"Hf": 0.02, "O": 0.19}, "electronic_permittivity_in_the_slab's_middle_in_r²SCAN": 4.2, "change_of_the_vacuum_level_from_the_clean_face's_in_r²SCAN_eV": -0.01}, "lines": [{"line": "Si 2p3/2", "atom": "Si1", "which_is": "Si in Cl3Si, bonded to 3 Cl, and to O of the surface", "atoms_like_it_with_itself": 1, "bond_lengths_ang": {"Cl": [2.01, 2.03, 2.08], "surface O": [1.6]}, "height_over_the_clean_face's_outermost_heavy_atom_ang": 1.7, "binding_energy_eV": {"r²SCAN": 109.13, "HSE06": 109.21, "PBEsol": 108.91}, "shifts": [{"from": "free SiCl4's Si bonded to 4 Cl", "eV": {"r²SCAN": -1.07, "HSE06": -1.07, "PBEsol": -1.08}, "initial-state_part_in_r²SCAN_eV": -0.05, "final-state_part_in_r²SCAN_eV": -1.02}], "in_r²SCAN": {"bader_charge_without_and_with_the_hole_e": [2.99, 2.64], "species'_gain_of_bader_electrons_with_the_hole": 0.29, "correction_for_the_hole's_images_already_included_eV": 3.38}}, {"line": "Cl 2p3/2", "atom": "Cl2", "which_is": "Cl, bonded to 2 Hf of the surface", "atoms_like_it_with_itself": 1, "bond_lengths_ang": {"surface Hf": [2.58, 2.68]}, "height_over_the_clean_face's_outermost_heavy_atom_ang": 0.3, "binding_energy_eV": {"r²SCAN": 204.72, "HSE06": 204.73, "PBEsol": 204.72}, "shifts": [{"from": "free SiCl4's Cl bonded to Si", "eV": {"r²SCAN": -1.99, "HSE06": -1.99, "PBEsol": -1.98}, "initial-state_part_in_r²SCAN_eV": -0.42, "final-state_part_in_r²SCAN_eV": -1.57}], "in_r²SCAN": {"bader_charge_without_and_with_the_hole_e": [-0.7, 0.03], "species'_gain_of_bader_electrons_with_the_hole": 0.21, "correction_for_the_hole's_images_already_included_eV": 3.07}}, {"line": "Cl 2p3/2", "atom": "Cl3", "which_is": "Cl in Cl3Si, bonded to Si, and to Hf of the surface", "atoms_like_it_with_itself": 1, "bond_lengths_ang": {"Si": [2.08], "surface Hf": [2.91]}, "height_over_the_clean_face's_outermost_heavy_atom_ang": 1.7, "binding_energy_eV": {"r²SCAN": 205.99, "HSE06": 205.99, "PBEsol": 205.96}, "shifts": [{"from": "free SiCl4's Cl bonded to Si", "eV": {"r²SCAN": -0.73, "HSE06": -0.73, "PBEsol": -0.74}, "initial-state_part_in_r²SCAN_eV": 0.55, "final-state_part_in_r²SCAN_eV": -1.28}], "in_r²SCAN": {"bader_charge_without_and_with_the_hole_e": [-0.72, 0.01], "species'_gain_of_bader_electrons_with_the_hole": 0.16, "correction_for_the_hole's_images_already_included_eV": 3.36}}, {"line": "Cl 2p3/2", "atom": "Cl4", "which_is": "Cl in Cl3Si, bonded to Si", "atoms_like_it_with_itself": 2, "bond_lengths_ang": {"Si": [2.01]}, "height_over_the_clean_face's_outermost_heavy_atom_ang": 3.3, "binding_energy_eV": {"r²SCAN": 206.03, "HSE06": 206.04, "PBEsol": 206.0}, "shifts": [{"from": "free SiCl4's Cl bonded to Si", "eV": {"r²SCAN": -0.69, "HSE06": -0.68, "PBEsol": -0.69}, "initial-state_part_in_r²SCAN_eV": 0.25, "final-state_part_in_r²SCAN_eV": -0.94}], "in_r²SCAN": {"bader_charge_without_and_with_the_hole_e": [-0.72, 0.06], "species'_gain_of_bader_electrons_with_the_hole": 0.15, "range_of_the_like_atoms'_initial-state_shifts_from_this_one_eV": [0.0, 0.07], "correction_for_the_hole's_images_already_included_eV": 3.59}}, {"line": "Hf 4f7/2", "atom": "Hf5", "which_is": "surface Hf bonded to 6 O, and to Cl of the species", "atoms_like_it_with_itself": 1, "bond_lengths_ang": {"O": [2.0, 2.03, 2.15, 2.16, 2.25, 2.3], "species Cl": [2.68]}, "height_over_the_clean_face's_outermost_heavy_atom_ang": -1.2, "binding_energy_eV": {"r²SCAN": 22.53, "HSE06": 22.53, "PBEsol": 22.15}, "shifts": [{"from": "the substrate's own line", "eV": {"r²SCAN": 0.41, "HSE06": 0.43, "PBEsol": 0.39}, "initial-state_part_in_r²SCAN_eV": 0.34, "final-state_part_in_r²SCAN_eV": 0.07}], "in_r²SCAN": {"bader_charge_without_and_with_the_hole_e": [2.62, 2.75], "correction_for_the_hole's_images_already_included_eV": 2.95}}, {"line": "O 1s", "atom": "O6", "which_is": "surface O bonded to 2 Hf, and to Si of the species", "atoms_like_it_with_itself": 1, "bond_lengths_ang": {"Hf": [2.15, 2.3], "species Si": [1.6]}, "height_over_the_clean_face's_outermost_heavy_atom_ang": 0.3, "binding_energy_eV": {"r²SCAN": 537.35, "HSE06": 537.35, "PBEsol": 537.41}, "shifts": [{"from": "the substrate's own line", "eV": {"r²SCAN": 1.31, "HSE06": 1.31, "PBEsol": 1.23}, "initial-state_part_in_r²SCAN_eV": 0.64, "final-state_part_in_r²SCAN_eV": 0.67}], "in_r²SCAN": {"bader_charge_without_and_with_the_hole_e": [-1.51, -0.89], "correction_for_the_hole's_images_already_included_eV": 3.19}}, {"line": "Hf 4f7/2", "atom": "Hf7", "which_is": "surface Hf bonded to 5 O, and to Cl of the species", "atoms_like_it_with_itself": 2, "bond_lengths_ang": {"O": [1.96, 2.0, 2.13, 2.16, 2.19], "species Cl": [2.58]}, "height_over_the_clean_face's_outermost_heavy_atom_ang": -0.8, "binding_energy_eV": {"r²SCAN": 21.94, "HSE06": 21.92, "PBEsol": 21.6}, "shifts": [{"from": "the substrate's own line", "eV": {"r²SCAN": -0.17, "HSE06": -0.18, "PBEsol": -0.15}, "initial-state_part_in_r²SCAN_eV": -0.32, "final-state_part_in_r²SCAN_eV": 0.15}], "in_r²SCAN": {"bader_charge_without_and_with_the_hole_e": [2.58, 2.71], "range_of_the_like_atoms'_initial-state_shifts_from_this_one_eV": [0.0, 0.35], "correction_for_the_hole's_images_already_included_eV": 2.96}}, {"line": "O 1s", "atom": "O8", "which_is": "surface O bonded to 2 Hf", "atoms_like_it_with_itself": 1, "bond_lengths_ang": {"Hf": [1.95, 2.0]}, "height_over_the_clean_face's_outermost_heavy_atom_ang": -0.2, "binding_energy_eV": {"r²SCAN": 535.02, "HSE06": 534.98, "PBEsol": 535.18}, "shifts": [{"from": "the substrate's own line", "eV": {"r²SCAN": -1.03, "HSE06": -1.07, "PBEsol": -1.0}, "initial-state_part_in_r²SCAN_eV": -1.03, "final-state_part_in_r²SCAN_eV": 0.0}], "in_r²SCAN": {"bader_charge_without_and_with_the_hole_e": [-1.24, -0.74], "correction_for_the_hole's_images_already_included_eV": 3.0}}], "agreement_of_the_functionals": {"shifts_whose_sign_they_agree_on": 8, "shifts_whose_sign_they_disagree_on": 0, "their_mean_span": "0.03 eV, or 3% of the shifts' mean size"}, "clean_face's_top_atoms'_binding_energies_in_r²SCAN_eV": ["O bonded to 2 Hf, 0.3 Å deep: 535.15", "Hf bonded to 5 O, 0.9 Å deep: 22.14", "Hf bonded to 6 O, 1.1 Å deep: 21.97", "O bonded to 3 Hf, 1.7 Å deep: 536.33", "O bonded to 4 Hf, 2.0 Å deep: 536.36", "O bonded to 4 Hf, 2.6 Å deep: 536.13"], "structure": {"about": "In Å, with z along the outward normal. The atoms with lines are numbered, and the rest of the species and the slab's nearest atoms follow.", "cell_ang": [[10.179, 0.0, 0.0], [0.0, 10.368, 0.0], [0.0, 0.0, 24.0]], "atoms": ["Si1 0.00 0.00 0.00", "Cl2 -3.68 0.38 -1.47", "Cl3 1.00 1.82 0.02", "Cl4 -1.26 -0.11 1.55", "Hf5 -1.99 -1.13 -2.89", "O6 -0.72 0.10 -1.43", "Hf7 -5.60 1.74 -2.52", "O8 -7.07 0.53 -1.91", "Cl 1.36 -1.49 0.12", "Hf -7.08 -1.11 -2.95", "O -6.40 3.29 -1.64", "O -1.22 -2.57 -1.74", "O -3.67 -2.19 -3.37", "O -6.38 2.68 -4.27", "O -0.67 0.23 -3.91", "Hf -0.30 1.86 -2.58", "O -1.03 -2.43 -4.34", "O -4.02 2.99 -3.32", "O -5.67 0.14 -4.02", "O -2.98 -0.17 -4.67", "O -8.12 -0.13 -4.67", "O -1.47 3.09 -1.69", "O -6.16 -2.46 -1.76", "Hf 0.14 -3.58 -2.70", "Hf -7.55 4.33 -2.84", "Hf 0.49 -1.29 -5.20", "Hf -6.93 1.16 -5.60", "Hf -4.76 3.74 -5.15", "O 1.15 3.01 -3.27", "O 1.31 -2.09 -3.29", "Hf -4.58 -1.28 -5.22", "Hf -1.85 1.19 -5.58"]}, "run_times": ["the ground state of a slab in VASP, in PBEsol and then r²SCAN and then HSE06, with its answer to a field (101 atoms): 1,864 s on 16 vCPUs (AMD EPYC).", "a core hole of a slab in VASP, in PBEsol and then r²SCAN and then HSE06, 8 runs (101 atoms): 948 to 1,778 s each on 16 vCPUs (AMD EPYC, Intel Xeon)."]}